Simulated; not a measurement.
{"material": "amorphous Nb₀.₆Hf₀.₄O₁.₄N₀.₆ on 4H-SiC", "family": "amorphous insulators on GaN and silicon carbide", "design": {"channel": "4H-SiC", "host": "Nb", "guest": "Hf", "share": 0.4, "nitrogen": 0.3}, "what": "one periodic stack of amorphous Nb₀.₆Hf₀.₄O₁.₄N₀.₆ and 4H-SiC(0001), with two interfaces", "formula": "Hf13Nb19C120H24N23O51Si120", "method": "Quenched from the melt with the learned potential PET-MAD, and partly relaxed in r²SCAN with the channel's inner planes held. The barriers use this stack's line-up, HSE06 edges for the channel, and dielectric-dependent PBE0 edges for the vibrating glass. The channel is two mirrored halves, whose backs are capped with hydrogen and face each other across a gap.", "check_against_measurements": {"summary": "Barriers for holes were compared with 18 photoemission values from three groups, mostly of simple oxides on GaN. A change of insulator within one group's values was 0.63 eV off, against 1.03 eV for predicting no change, but among the metal oxides alone it was hardly better than predicting no change. Barriers for electrons failed the same check (1.6 eV off, no better than no change), and oxynitrides, the interface's own dipole and the other properties are unchecked.", "properties": {"barrier for holes": {"bar": "missed, with an error in a change of 0.63 eV, where 0.5 was allowed and predicting no change gives 1.03", "least_change_taken_as_resolved": "0.65 eV"}}, "failed": {"barrier for electrons": "an error in a change of 1.63 eV, against a bar of 0.50 and 1.60 for predicting no change"}}, "known_limit": "Against 12 measured cases on GaN and SiC, ten of this method's conduction edges were within about 0.8 eV, as often high as low. MgO's was about 3 eV too low, and that of an oxide of Al and Ti 1.5 eV too high. So a change in the barrier for electrons between insulators was no better than predicting none.", "caveats": ["By our own rule, a cell is partly crystallised if its cations' strongest Bragg peak is over half a perfect crystal's. Glassy ones have 0.15 to 0.4 of it, and some lie between.", "The hybrid's gaps of these glasses can miss those of real films by about 2 eV either way. Silica's is 9.9 eV against a measured 8.9 (Afanas'ev and Stesmans, 2000), and MgO's barriers on GaN are 2.3 eV for holes and 0.1 for electrons, against a measured 1.2 and 2.8 (Supardan and colleagues, 2019)."], "quench_ps": 13.8, "partly_crystallised": false, "strongest_bragg_peak_of_the_cations": 0.34, "barriers_ev": {"electrons": -0.632, "holes": 0.903}, "r2scan_gap_at_one_k_point_ev": 1.826, "largest_force_left_ev_angstrom": 0.064, "structure_from_learned_potential": {"lattice_angstrom": [[9.228, 5.328, 0.0], [-9.228, 5.328, 0.0], [0.0, 0.0, 43.774]], "sites_fractional": [["Si", 0.0037, 0.4984, 0.6265], ["Si", 0.1684, 0.8316, 0.6263], ["Si", 0.0017, 0.0009, 0.6245], ["Si", 0.1664, 0.3313, 0.626], ["Si", 0.3337, 0.6637, 0.6275], ["Si", 0.3367, 0.1659, 0.6267], ["Si", 0.495, 0.4907, 0.629], ["Si", 0.6668, 0.832, 0.6263], ["Si", 0.5036, 0.0002, 0.6259], ["Si", 0.6711, 0.3326, 0.6253], ["Si", 0.8345, 0.668, 0.6267], ["Si", 0.8366, 0.1668, 0.6258], ["C", 0.1681, 0.665, 0.6118], ["C", 0.3352, 0.9984, 0.612], ["C", 0.1696, 0.1665, 0.6116], ["C", 0.3343, 0.4979, 0.6126], ["C", 0.5002, 0.8316, 0.6123], ["C", 0.5029, 0.3322, 0.6121], ["C", 0.6639, 0.662, 0.6133], ["C", 0.8331, 0.9989, 0.6114], ["C", 0.6693, 0.1653, 0.6112], ["C", 0.8373, 0.5022, 0.6127], ["C", 0.0016, 0.8327, 0.6117], ["C", 0.0007, 0.3325, 0.6113], ["Si", 0.167, 0.6663, 0.5688], ["Si", 0.3336, 0.9997, 0.5688], ["Si", 0.1674, 0.1669, 0.5686], ["Si", 0.3338, 0.4998, 0.5692], ["Si", 0.4997, 0.8328, 0.5689], ["Si", 0.5003, 0.3334, 0.5689], ["Si", 0.6655, 0.6652, 0.5693], ["Si", 0.8329, 0.9999, 0.5684], ["Si", 0.6669, 0.1662, 0.5684], ["Si", 0.8343, 0.5008, 0.5689], ["Si", 0.0003, 0.833, 0.5685], ["Si", 0.0001, 0.3334, 0.5684], ["C", 0.1667, 0.5, 0.5543], ["C", 0.3333, 0.8333, 0.5543], ["C", 0.1667, 1.0, 0.5543], ["C", 0.3333, 0.3333, 0.5543], ["C", 0.5, 0.6667, 0.5543], ["C", 0.5, 0.1667, 0.5543], ["C", 0.6667, 0.5, 0.5543], ["C", 0.8333, 0.8333, 0.5543], ["C", 0.6667, 1.0, 0.5543], ["C", 0.8333, 0.3333, 0.5543], ["C", 0.0, 0.6667, 0.5543], ["C", 0.0, 0.1667, 0.5543], ["Si", 0.1667, 0.5, 0.511], ["Si", 0.3333, 0.8333, 0.511], ["Si", 0.1667, 1.0, 0.511], ["Si", 0.3333, 0.3333, 0.511], ["Si", 0.5, 0.6667, 0.511], ["Si", 0.5, 0.1667, 0.511], ["Si", 0.6667, 0.5, 0.511], ["Si", 0.8333, 0.8333, 0.511], ["Si", 0.6667, 1.0, 0.511], ["Si", 0.8333, 0.3333, 0.511], ["Si", 0.0, 0.6667, 0.511], ["Si", 0.0, 0.1667, 0.511], ["C", 0.1667, 0.6667, 0.4966], ["C", 0.3333, 0.0, 0.4966], ["C", 0.1667, 0.1667, 0.4966], ["C", 0.3333, 0.5, 0.4966], ["C", 0.5, 0.8333, 0.4966], ["C", 0.5, 0.3333, 0.4966], ["C", 0.6667, 0.6667, 0.4966], ["C", 0.8333, 0.0, 0.4966], ["C", 0.6667, 0.1667, 0.4966], ["C", 0.8333, 0.5, 0.4966], ["C", 0.0, 0.8333, 0.4966], ["C", 0.0, 0.3333, 0.4966], ["Si", 0.1667, 0.6667, 0.4535], ["Si", 0.3333, 0.0, 0.4535], ["Si", 0.1667, 0.1667, 0.4535], ["Si", 0.3333, 0.5, 0.4535], ["Si", 0.5, 0.8333, 0.4535], ["Si", 0.5, 0.3333, 0.4535], ["Si", 0.6667, 0.6667, 0.4535], ["Si", 0.8333, 0.0, 0.4535], ["Si", 0.6667, 0.1667, 0.4535], ["Si", 0.8333, 0.5, 0.4535], ["Si", 0.0, 0.8333, 0.4535], ["Si", 0.0, 0.3333, 0.4535], ["C", 1.0, 0.5, 0.4392], ["C", 0.1667, 0.8333, 0.4392], ["C", 0.0, 0.0, 0.4392], ["C", 0.1667, 0.3333, 0.4392], ["C", 0.3333, 0.6667, 0.4392], ["C", 0.3333, 0.1667, 0.4392], ["C", 0.5, 0.5, 0.4392], ["C", 0.6667, 0.8333, 0.4392], ["C", 0.5, 1.0, 0.4392], ["C", 0.6667, 0.3333, 0.4392], ["C", 0.8333, 0.6667, 0.4392], ["C", 0.8333, 0.1667, 0.4392], ["Si", 1.0, 0.5, 0.396], ["Si", 0.1667, 0.8333, 0.396], ["Si", 0.0, 0.0, 0.396], ["Si", 0.1667, 0.3333, 0.396], ["Si", 0.3333, 0.6667, 0.396], ["Si", 0.3333, 0.1667, 0.396], ["Si", 0.5, 0.5, 0.396], ["Si", 0.6667, 0.8333, 0.396], ["Si", 0.5, 1.0, 0.396], ["Si", 0.6667, 0.3333, 0.396], ["Si", 0.8333, 0.6667, 0.396], ["Si", 0.8333, 0.1667, 0.396], ["C", 0.1667, 0.6667, 0.3816], ["C", 0.3333, 0.0, 0.3816], ["C", 0.1667, 0.1667, 0.3816], ["C", 0.3333, 0.5, 0.3816], ["C", 0.5, 0.8333, 0.3816], ["C", 0.5, 0.3333, 0.3816], ["C", 0.6667, 0.6667, 0.3816], ["C", 0.8333, 0.0, 0.3816], ["C", 0.6667, 0.1667, 0.3816], ["C", 0.8333, 0.5, 0.3816], ["C", 0.0, 0.8333, 0.3816], ["C", 0.0, 0.3333, 0.3816], ["H", 0.1667, 0.6667, 0.3571], ["H", 0.3333, 0.0, 0.3571], ["H", 0.1667, 0.1667, 0.3571], ["H", 0.3333, 0.5, 0.3571], ["H", 0.5, 0.8333, 0.3571], ["H", 0.5, 0.3333, 0.3571], ["H", 0.6667, 0.6667, 0.3571], ["H", 0.8333, 0.0, 0.3571], ["H", 0.6667, 0.1667, 0.3571], ["H", 0.8333, 0.5, 0.3571], ["H", 0.0, 0.8333, 0.3571], ["H", 0.0, 0.3333, 0.3571], ["Si", 0.0006, 0.5015, 0.0005], ["Si", 0.1637, 0.8357, 0.0007], ["Si", 0.9961, 0.0017, 0.0001], ["Si", 0.1634, 0.3353, 0.0013], ["Si", 0.3332, 0.6736, 0.9989], ["Si", 0.3311, 0.1683, 0.9994], ["Si", 0.4969, 0.498, 0.998], ["Si", 0.6632, 0.8344, 0.0011], ["Si", 0.5049, 0.0044, 0.0016], ["Si", 0.6675, 0.3369, 0.9989], ["Si", 0.833, 0.674, 0.9987], ["Si", 0.836, 0.1722, 0.9993], ["C", 0.1655, 0.6688, 0.0148], ["C", 0.3342, 0.0026, 0.0135], ["C", 0.1646, 0.1678, 0.0141], ["C", 0.3333, 0.5034, 0.0129], ["C", 0.4991, 0.8355, 0.0152], ["C", 0.4995, 0.3343, 0.0136], ["C", 0.6628, 0.666, 0.0136], ["C", 0.8308, 0.0027, 0.0143], ["C", 0.6699, 0.1726, 0.0146], ["C", 0.8334, 0.5047, 0.013], ["C", 0.9983, 0.837, 0.0146], ["C", 0.9989, 0.3356, 0.0152], ["Si", 0.1665, 0.6668, 0.0575], ["Si", 0.3335, 0.0006, 0.0573], ["Si", 0.1663, 0.1666, 0.0575], ["Si", 0.3338, 0.501, 0.0569], ["Si", 0.4997, 0.8334, 0.0579], ["Si", 0.5002, 0.3336, 0.0571], ["Si", 0.6657, 0.666, 0.0571], ["Si", 0.8329, 0.0007, 0.0575], ["Si", 0.6677, 0.1681, 0.0576], ["Si", 0.8332, 0.501, 0.0569], ["Si", 0.9993, 0.8337, 0.0575], ["Si", 0.9995, 0.3335, 0.0579], ["C", 0.1667, 0.5, 0.0718], ["C", 0.3333, 0.8333, 0.0718], ["C", 0.1667, 1.0, 0.0718], ["C", 0.3333, 0.3333, 0.0718], ["C", 0.5, 0.6667, 0.0718], ["C", 0.5, 0.1667, 0.0718], ["C", 0.6667, 0.5, 0.0718], ["C", 0.8333, 0.8333, 0.0718], ["C", 0.6667, 1.0, 0.0718], ["C", 0.8333, 0.3333, 0.0718], ["C", 0.0, 0.6667, 0.0718], ["C", 0.0, 0.1667, 0.0718], ["Si", 0.1667, 0.5, 0.115], ["Si", 0.3333, 0.8333, 0.115], ["Si", 0.1667, 1.0, 0.115], ["Si", 0.3333, 0.3333, 0.115], ["Si", 0.5, 0.6667, 0.115], ["Si", 0.5, 0.1667, 0.115], ["Si", 0.6667, 0.5, 0.115], ["Si", 0.8333, 0.8333, 0.115], ["Si", 0.6667, 1.0, 0.115], ["Si", 0.8333, 0.3333, 0.115], ["Si", 0.0, 0.6667, 0.115], ["Si", 0.0, 0.1667, 0.115], ["C", 0.1667, 0.6667, 0.1294], ["C", 0.3333, 0.0, 0.1294], ["C", 0.1667, 0.1667, 0.1294], ["C", 0.3333, 0.5, 0.1294], ["C", 0.5, 0.8333, 0.1294], ["C", 0.5, 0.3333, 0.1294], ["C", 0.6667, 0.6667, 0.1294], ["C", 0.8333, 0.0, 0.1294], ["C", 0.6667, 0.1667, 0.1294], ["C", 0.8333, 0.5, 0.1294], ["C", 0.0, 0.8333, 0.1294], ["C", 0.0, 0.3333, 0.1294], ["Si", 0.1667, 0.6667, 0.1726], ["Si", 0.3333, 0.0, 0.1726], ["Si", 0.1667, 0.1667, 0.1726], ["Si", 0.3333, 0.5, 0.1726], ["Si", 0.5, 0.8333, 0.1726], ["Si", 0.5, 0.3333, 0.1726], ["Si", 0.6667, 0.6667, 0.1726], ["Si", 0.8333, 0.0, 0.1726], ["Si", 0.6667, 0.1667, 0.1726], ["Si", 0.8333, 0.5, 0.1726], ["Si", 0.0, 0.8333, 0.1726], ["Si", 0.0, 0.3333, 0.1726], ["C", 1.0, 0.5, 0.1868], ["C", 0.1667, 0.8333, 0.1868], ["C", 0.0, 0.0, 0.1868], ["C", 0.1667, 0.3333, 0.1868], ["C", 0.3333, 0.6667, 0.1868], ["C", 0.3333, 0.1667, 0.1868], ["C", 0.5, 0.5, 0.1868], ["C", 0.6667, 0.8333, 0.1868], ["C", 0.5, 1.0, 0.1868], ["C", 0.6667, 0.3333, 0.1868], ["C", 0.8333, 0.6667, 0.1868], ["C", 0.8333, 0.1667, 0.1868], ["Si", 1.0, 0.5, 0.2301], ["Si", 0.1667, 0.8333, 0.2301], ["Si", 0.0, 0.0, 0.2301], ["Si", 0.1667, 0.3333, 0.2301], ["Si", 0.3333, 0.6667, 0.2301], ["Si", 0.3333, 0.1667, 0.2301], ["Si", 0.5, 0.5, 0.2301], ["Si", 0.6667, 0.8333, 0.2301], ["Si", 0.5, 1.0, 0.2301], ["Si", 0.6667, 0.3333, 0.2301], ["Si", 0.8333, 0.6667, 0.2301], ["Si", 0.8333, 0.1667, 0.2301], ["C", 0.1667, 0.6667, 0.2445], ["C", 0.3333, 0.0, 0.2445], ["C", 0.1667, 0.1667, 0.2445], ["C", 0.3333, 0.5, 0.2445], ["C", 0.5, 0.8333, 0.2445], ["C", 0.5, 0.3333, 0.2445], ["C", 0.6667, 0.6667, 0.2445], ["C", 0.8333, 0.0, 0.2445], ["C", 0.6667, 0.1667, 0.2445], ["C", 0.8333, 0.5, 0.2445], ["C", 0.0, 0.8333, 0.2445], ["C", 0.0, 0.3333, 0.2445], ["H", 0.1667, 0.6667, 0.2689], ["H", 0.3333, 0.0, 0.2689], ["H", 0.1667, 0.1667, 0.2689], ["H", 0.3333, 0.5, 0.2689], ["H", 0.5, 0.8333, 0.2689], ["H", 0.5, 0.3333, 0.2689], ["H", 0.6667, 0.6667, 0.2689], ["H", 0.8333, 0.0, 0.2689], ["H", 0.6667, 0.1667, 0.2689], ["H", 0.8333, 0.5, 0.2689], ["H", 0.0, 0.8333, 0.2689], ["H", 0.0, 0.3333, 0.2689], ["O", 0.3227, 0.1745, 0.9622], ["O", 0.3426, 0.3416, 0.847], ["Nb", 0.2659, 0.447, 0.7562], ["N", 0.9535, 0.4763, 0.7912], ["N", 0.1567, 0.7863, 0.7881], ["O", 0.6813, 0.6726, 0.9107], ["Nb", 0.8708, 0.8469, 0.6899], ["O", 0.3135, 0.9143, 0.8414], ["Nb", 0.3648, 0.3152, 0.9295], ["O", 0.1521, 0.3233, 0.6628], ["O", 0.4746, 0.4601, 0.6662], ["N", 0.7274, 0.1266, 0.8344], ["N", 0.4951, 0.0227, 0.9082], ["Nb", 0.1642, 0.6667, 0.6891], ["O", 0.086, 0.4974, 0.9072], ["O", 0.4974, 0.7569, 0.8351], ["O", 0.5362, 0.1976, 0.7089], ["O", 0.9884, 0.1539, 0.9025], ["N", 0.9382, 0.0809, 0.7184], ["O", 0.1489, 0.3295, 0.964], ["N", 0.3371, 0.698, 0.9602], ["O", 0.7736, 0.6224, 0.7786], ["O", 0.8115, 0.2539, 0.9033], ["Nb", 0.7631, 0.9768, 0.7414], ["Hf", 0.6744, 0.9209, 0.8119], ["N", 0.7122, 0.7914, 0.7194], ["O", 0.6308, 0.9985, 0.7166], ["N", 0.792, 0.9003, 0.8491], ["N", 0.1132, 0.0175, 0.847], ["N", 0.9478, 0.6837, 0.8425], ["Nb", 0.0342, 0.3186, 0.929], ["O", 0.8501, 0.2966, 0.7167], ["O", 0.0024, 0.2344, 0.8445], ["Hf", 0.1611, 0.6788, 0.9396], ["O", 0.2771, 0.1306, 0.8987], ["O", 0.5344, 0.0149, 0.9643], ["O", 0.3388, 0.819, 0.7133], ["O", 0.9876, 0.9967, 0.6616], ["N", 0.1728, 0.8247, 0.6661], ["Hf", 0.4997, 0.7736, 0.6975], ["O", 0.0198, 0.5006, 0.6645], ["O", 0.716, 0.2442, 0.7837], ["O", 0.6579, 0.81, 0.7741], ["O", 0.151, 0.8288, 0.9637], ["Nb", 0.9076, 0.2548, 0.803], ["Nb", 0.5264, 0.3817, 0.8583], ["Nb", 0.8378, 0.5498, 0.8087], ["Nb", 0.0547, 0.6215, 0.8751], ["O", 0.675, 0.3878, 0.8268], ["O", 0.6694, 0.8328, 0.664], ["O", 0.875, 0.5517, 0.9], ["O", 0.6261, 0.5826, 0.8529], ["O", 0.9711, 0.9908, 0.9628], ["Hf", 0.0352, 0.2968, 0.6993], ["O", 0.6917, 0.3293, 0.6623], ["N", 0.3328, 0.6643, 0.6667], ["N", 0.8242, 0.6911, 0.9598], ["N", 0.2287, 0.2982, 0.7234], ["Hf", 0.5946, 0.7352, 0.8753], ["N", 0.847, 0.1911, 0.9593], ["O", 0.4303, 0.4772, 0.777], ["O", 0.504, 0.9524, 0.7977], ["O", 0.1063, 0.3334, 0.7825], ["O", 0.1395, 0.4892, 0.7251], ["Nb", 0.941, 0.8532, 0.8593], ["O", 0.6584, 0.8352, 0.9633], ["Hf", 0.3187, 0.7527, 0.8167], ["O", 0.433, 0.6156, 0.7287], ["O", 0.169, 0.6019, 0.8444], ["Hf", 0.8113, 0.0967, 0.8745], ["Hf", 0.7225, 0.5217, 0.9285], ["O", 0.8423, 0.1782, 0.6637], ["Nb", 0.0983, 0.6244, 0.7628], ["N", 0.1798, 0.7898, 0.8957], ["Hf", 0.6073, 0.611, 0.7509], ["Nb", 0.3483, 0.0078, 0.8835], ["Nb", 0.571, 0.1529, 0.8113], ["Hf", 0.344, 0.0008, 0.6919], ["O", 0.0118, 0.4994, 0.9627], ["N", 0.7058, 0.9261, 0.9065], ["N", 0.2345, 0.3539, 0.9097], ["Nb", 0.8273, 0.8529, 0.935], ["O", 0.4877, 0.4746, 0.9602], ["O", 0.4237, 0.7058, 0.8983], ["O", 0.3978, 0.1442, 0.7968], ["O", 0.5172, 0.0108, 0.6641], ["O", 0.0918, 0.0331, 0.7791], ["Hf", 0.5096, 0.8474, 0.9315], ["Nb", 0.1175, 0.0767, 0.7378], ["O", 0.0438, 0.6618, 0.7247], ["O", 0.8395, 0.6886, 0.6645], ["Nb", 0.683, 0.1841, 0.9378], ["O", 0.0091, 0.8799, 0.7188], ["N", 0.342, 0.1645, 0.6654], ["Nb", 0.6948, 0.1983, 0.6918], ["N", 0.5328, 0.3803, 0.9023], ["N", 0.8422, 0.0845, 0.7815], ["O", 0.9575, 0.8788, 0.9018], ["O", 0.4937, 0.1766, 0.8555], ["Hf", 0.1598, 0.2168, 0.8697], ["O", 0.5654, 0.4459, 0.7233], ["Nb", 0.4071, 0.3079, 0.6998], ["N", 0.2891, 0.095, 0.725], ["O", 0.2745, 0.6266, 0.7773], ["N", 0.6718, 0.3355, 0.9585], ["Hf", 0.207, 0.984, 0.8075]]}, "structure_after_r2scan": {"lattice_angstrom": [[9.228, 5.328, 0.0], [-9.228, 5.328, 0.0], [0.0, 0.0, 43.774]], "sites_fractional": [["Si", 0.0029, 0.4978, 0.626], ["Si", 0.1671, 0.8308, 0.6261], ["Si", 0.0001, 0.0, 0.6243], ["Si", 0.1651, 0.3303, 0.6256], ["Si", 0.3331, 0.6629, 0.6273], ["Si", 0.3354, 0.1653, 0.6266], ["Si", 0.4942, 0.4898, 0.6285], ["Si", 0.6658, 0.8313, 0.6261], ["Si", 0.5027, 0.9996, 0.6257], ["Si", 0.6702, 0.3322, 0.6251], ["Si", 0.8335, 0.6672, 0.6262], ["Si", 0.8355, 0.1662, 0.6255], ["C", 0.1674, 0.6645, 0.6117], ["C", 0.3344, 0.998, 0.612], ["C", 0.1683, 0.1656, 0.6116], ["C", 0.3333, 0.497, 0.6125], ["C", 0.4998, 0.8314, 0.6123], ["C", 0.5023, 0.3314, 0.6119], ["C", 0.6631, 0.6615, 0.6132], ["C", 0.8321, 0.9984, 0.6113], ["C", 0.6684, 0.1649, 0.6112], ["C", 0.8365, 0.5015, 0.6126], ["C", 0.0006, 0.8323, 0.6116], ["C", 0.9999, 0.3319, 0.6112], ["Si", 0.1669, 0.6662, 0.5687], ["Si", 0.3335, 0.9995, 0.5687], ["Si", 0.1672, 0.1666, 0.5685], ["Si", 0.3336, 0.4996, 0.5691], ["Si", 0.4996, 0.8328, 0.5688], ["Si", 0.5002, 0.3331, 0.5688], ["Si", 0.6653, 0.665, 0.5692], ["Si", 0.8327, 0.9998, 0.5684], ["Si", 0.6668, 0.166, 0.5683], ["Si", 0.8342, 0.5007, 0.5688], ["Si", 0.0002, 0.8329, 0.5685], ["Si", 0.9999, 0.3332, 0.5684], ["C", 0.1667, 0.5, 0.5543], ["C", 0.3333, 0.8333, 0.5543], ["C", 0.1667, 1.0, 0.5543], ["C", 0.3333, 0.3333, 0.5543], ["C", 0.5, 0.6667, 0.5543], ["C", 0.5, 0.1667, 0.5543], ["C", 0.6667, 0.5, 0.5543], ["C", 0.8333, 0.8333, 0.5543], ["C", 0.6667, 1.0, 0.5543], ["C", 0.8333, 0.3333, 0.5543], ["C", 0.0, 0.6667, 0.5543], ["C", 0.0, 0.1667, 0.5543], ["Si", 0.1667, 0.5, 0.511], ["Si", 0.3333, 0.8333, 0.511], ["Si", 0.1667, 1.0, 0.511], ["Si", 0.3333, 0.3333, 0.511], ["Si", 0.5, 0.6667, 0.511], ["Si", 0.5, 0.1667, 0.511], ["Si", 0.6667, 0.5, 0.511], ["Si", 0.8333, 0.8333, 0.511], ["Si", 0.6667, 1.0, 0.511], ["Si", 0.8333, 0.3333, 0.511], ["Si", 0.0, 0.6667, 0.511], ["Si", 0.0, 0.1667, 0.511], ["C", 0.1667, 0.6667, 0.4966], ["C", 0.3333, 0.0, 0.4966], ["C", 0.1667, 0.1667, 0.4966], ["C", 0.3333, 0.5, 0.4966], ["C", 0.5, 0.8333, 0.4966], ["C", 0.5, 0.3333, 0.4966], ["C", 0.6667, 0.6667, 0.4966], ["C", 0.8333, 0.0, 0.4966], ["C", 0.6667, 0.1667, 0.4966], ["C", 0.8333, 0.5, 0.4966], ["C", 0.0, 0.8333, 0.4966], ["C", 0.0, 0.3333, 0.4966], ["Si", 0.1667, 0.6667, 0.4535], ["Si", 0.3333, 0.0, 0.4535], ["Si", 0.1667, 0.1667, 0.4535], ["Si", 0.3333, 0.5, 0.4535], ["Si", 0.5, 0.8333, 0.4535], ["Si", 0.5, 0.3333, 0.4535], ["Si", 0.6667, 0.6667, 0.4535], ["Si", 0.8333, 0.0, 0.4535], ["Si", 0.6667, 0.1667, 0.4535], ["Si", 0.8333, 0.5, 0.4535], ["Si", 0.0, 0.8333, 0.4535], ["Si", 0.0, 0.3333, 0.4535], ["C", 1.0, 0.5, 0.4392], ["C", 0.1667, 0.8333, 0.4392], ["C", 0.0, 0.0, 0.4392], ["C", 0.1667, 0.3333, 0.4392], ["C", 0.3333, 0.6667, 0.4392], ["C", 0.3333, 0.1667, 0.4392], ["C", 0.5, 0.5, 0.4392], ["C", 0.6667, 0.8333, 0.4392], ["C", 0.5, 1.0, 0.4392], ["C", 0.6667, 0.3333, 0.4392], ["C", 0.8333, 0.6667, 0.4392], ["C", 0.8333, 0.1667, 0.4392], ["Si", 1.0, 0.5, 0.396], ["Si", 0.1667, 0.8333, 0.396], ["Si", 0.0, 0.0, 0.396], ["Si", 0.1667, 0.3333, 0.396], ["Si", 0.3333, 0.6667, 0.396], ["Si", 0.3333, 0.1667, 0.396], ["Si", 0.5, 0.5, 0.396], ["Si", 0.6667, 0.8333, 0.396], ["Si", 0.5, 1.0, 0.396], ["Si", 0.6667, 0.3333, 0.396], ["Si", 0.8333, 0.6667, 0.396], ["Si", 0.8333, 0.1667, 0.396], ["C", 0.1667, 0.6667, 0.3816], ["C", 0.3333, 0.0, 0.3816], ["C", 0.1667, 0.1667, 0.3816], ["C", 0.3333, 0.5, 0.3816], ["C", 0.5, 0.8333, 0.3816], ["C", 0.5, 0.3333, 0.3816], ["C", 0.6667, 0.6667, 0.3816], ["C", 0.8333, 0.0, 0.3816], ["C", 0.6667, 0.1667, 0.3816], ["C", 0.8333, 0.5, 0.3816], ["C", 0.0, 0.8333, 0.3816], ["C", 0.0, 0.3333, 0.3816], ["H", 0.1667, 0.6667, 0.3571], ["H", 0.3333, 0.0, 0.3571], ["H", 0.1667, 0.1667, 0.3571], ["H", 0.3333, 0.5, 0.3571], ["H", 0.5, 0.8333, 0.3571], ["H", 0.5, 0.3333, 0.3571], ["H", 0.6667, 0.6667, 0.3571], ["H", 0.8333, 0.0, 0.3571], ["H", 0.6667, 0.1667, 0.3571], ["H", 0.8333, 0.5, 0.3571], ["H", 0.0, 0.8333, 0.3571], ["H", 0.0, 0.3333, 0.3571], ["Si", 0.0011, 0.5005, 0.0007], ["Si", 0.1632, 0.8347, 0.0006], ["Si", 0.9959, 0.0002, 0.0003], ["Si", 0.165, 0.3346, 0.0017], ["Si", 0.3327, 0.6729, 0.9986], ["Si", 0.3311, 0.1672, 0.9995], ["Si", 0.4974, 0.4974, 0.9983], ["Si", 0.663, 0.8329, 0.0012], ["Si", 0.5046, 0.0031, 0.0015], ["Si", 0.6671, 0.3358, 0.999], ["Si", 0.8331, 0.673, 0.9988], ["Si", 0.8364, 0.1711, 0.9993], ["C", 0.1655, 0.6684, 0.0148], ["C", 0.3341, 0.0015, 0.0133], ["C", 0.1646, 0.1665, 0.0142], ["C", 0.3338, 0.5033, 0.013], ["C", 0.4991, 0.8346, 0.0151], ["C", 0.4993, 0.3335, 0.0136], ["C", 0.6631, 0.6652, 0.0137], ["C", 0.8307, 0.0016, 0.0143], ["C", 0.6696, 0.1714, 0.0145], ["C", 0.8339, 0.5037, 0.0129], ["C", 0.9985, 0.8363, 0.0147], ["C", 0.9998, 0.3348, 0.0152], ["Si", 0.1665, 0.6667, 0.0575], ["Si", 0.3335, 0.0003, 0.0572], ["Si", 0.1661, 0.1661, 0.0575], ["Si", 0.3339, 0.5012, 0.0569], ["Si", 0.4995, 0.833, 0.0578], ["Si", 0.5, 0.3334, 0.0571], ["Si", 0.6657, 0.6658, 0.0571], ["Si", 0.8327, 0.0005, 0.0575], ["Si", 0.6676, 0.1678, 0.0575], ["Si", 0.8333, 0.5009, 0.0569], ["Si", 0.9993, 0.8335, 0.0575], ["Si", 0.9995, 0.3333, 0.0579], ["C", 0.1667, 0.5, 0.0718], ["C", 0.3333, 0.8333, 0.0718], ["C", 0.1667, 1.0, 0.0718], ["C", 0.3333, 0.3333, 0.0718], ["C", 0.5, 0.6667, 0.0718], ["C", 0.5, 0.1667, 0.0718], ["C", 0.6667, 0.5, 0.0718], ["C", 0.8333, 0.8333, 0.0718], ["C", 0.6667, 1.0, 0.0718], ["C", 0.8333, 0.3333, 0.0718], ["C", 0.0, 0.6667, 0.0718], ["C", 0.0, 0.1667, 0.0718], ["Si", 0.1667, 0.5, 0.115], ["Si", 0.3333, 0.8333, 0.115], ["Si", 0.1667, 1.0, 0.115], ["Si", 0.3333, 0.3333, 0.115], ["Si", 0.5, 0.6667, 0.115], ["Si", 0.5, 0.1667, 0.115], ["Si", 0.6667, 0.5, 0.115], ["Si", 0.8333, 0.8333, 0.115], ["Si", 0.6667, 1.0, 0.115], ["Si", 0.8333, 0.3333, 0.115], ["Si", 0.0, 0.6667, 0.115], ["Si", 0.0, 0.1667, 0.115], ["C", 0.1667, 0.6667, 0.1294], ["C", 0.3333, 0.0, 0.1294], ["C", 0.1667, 0.1667, 0.1294], ["C", 0.3333, 0.5, 0.1294], ["C", 0.5, 0.8333, 0.1294], ["C", 0.5, 0.3333, 0.1294], ["C", 0.6667, 0.6667, 0.1294], ["C", 0.8333, 0.0, 0.1294], ["C", 0.6667, 0.1667, 0.1294], ["C", 0.8333, 0.5, 0.1294], ["C", 0.0, 0.8333, 0.1294], ["C", 0.0, 0.3333, 0.1294], ["Si", 0.1667, 0.6667, 0.1726], ["Si", 0.3333, 0.0, 0.1726], ["Si", 0.1667, 0.1667, 0.1726], ["Si", 0.3333, 0.5, 0.1726], ["Si", 0.5, 0.8333, 0.1726], ["Si", 0.5, 0.3333, 0.1726], ["Si", 0.6667, 0.6667, 0.1726], ["Si", 0.8333, 0.0, 0.1726], ["Si", 0.6667, 0.1667, 0.1726], ["Si", 0.8333, 0.5, 0.1726], ["Si", 0.0, 0.8333, 0.1726], ["Si", 0.0, 0.3333, 0.1726], ["C", 1.0, 0.5, 0.1868], ["C", 0.1667, 0.8333, 0.1868], ["C", 0.0, 0.0, 0.1868], ["C", 0.1667, 0.3333, 0.1868], ["C", 0.3333, 0.6667, 0.1868], ["C", 0.3333, 0.1667, 0.1868], ["C", 0.5, 0.5, 0.1868], ["C", 0.6667, 0.8333, 0.1868], ["C", 0.5, 1.0, 0.1868], ["C", 0.6667, 0.3333, 0.1868], ["C", 0.8333, 0.6667, 0.1868], ["C", 0.8333, 0.1667, 0.1868], ["Si", 1.0, 0.5, 0.2301], ["Si", 0.1667, 0.8333, 0.2301], ["Si", 0.0, 0.0, 0.2301], ["Si", 0.1667, 0.3333, 0.2301], ["Si", 0.3333, 0.6667, 0.2301], ["Si", 0.3333, 0.1667, 0.2301], ["Si", 0.5, 0.5, 0.2301], ["Si", 0.6667, 0.8333, 0.2301], ["Si", 0.5, 1.0, 0.2301], ["Si", 0.6667, 0.3333, 0.2301], ["Si", 0.8333, 0.6667, 0.2301], ["Si", 0.8333, 0.1667, 0.2301], ["C", 0.1667, 0.6667, 0.2445], ["C", 0.3333, 0.0, 0.2445], ["C", 0.1667, 0.1667, 0.2445], ["C", 0.3333, 0.5, 0.2445], ["C", 0.5, 0.8333, 0.2445], ["C", 0.5, 0.3333, 0.2445], ["C", 0.6667, 0.6667, 0.2445], ["C", 0.8333, 0.0, 0.2445], ["C", 0.6667, 0.1667, 0.2445], ["C", 0.8333, 0.5, 0.2445], ["C", 0.0, 0.8333, 0.2445], ["C", 0.0, 0.3333, 0.2445], ["H", 0.1667, 0.6667, 0.2689], ["H", 0.3333, 0.0, 0.2689], ["H", 0.1667, 0.1667, 0.2689], ["H", 0.3333, 0.5, 0.2689], ["H", 0.5, 0.8333, 0.2689], ["H", 0.5, 0.3333, 0.2689], ["H", 0.6667, 0.6667, 0.2689], ["H", 0.8333, 0.0, 0.2689], ["H", 0.6667, 0.1667, 0.2689], ["H", 0.8333, 0.5, 0.2689], ["H", 0.0, 0.8333, 0.2689], ["H", 0.0, 0.3333, 0.2689], ["O", 0.3243, 0.1719, 0.9622], ["O", 0.3367, 0.3343, 0.8468], ["Nb", 0.2635, 0.4458, 0.7555], ["N", 0.9474, 0.4792, 0.7919], ["N", 0.16, 0.7874, 0.7874], ["O", 0.6897, 0.6718, 0.9092], ["Nb", 0.8688, 0.8442, 0.6891], ["O", 0.3093, 0.9092, 0.841], ["Nb", 0.3659, 0.3141, 0.9303], ["O", 0.1506, 0.3218, 0.6626], ["O", 0.4729, 0.4587, 0.6658], ["N", 0.7208, 0.1179, 0.8346], ["N", 0.4862, 0.0124, 0.9084], ["Nb", 0.1624, 0.6669, 0.6886], ["O", 0.084, 0.4918, 0.9069], ["O", 0.4957, 0.7512, 0.8351], ["O", 0.5342, 0.1984, 0.7083], ["O", 0.9859, 0.16, 0.9024], ["N", 0.9372, 0.0824, 0.7184], ["O", 0.1572, 0.3285, 0.9642], ["N", 0.333, 0.6955, 0.9597], ["O", 0.7684, 0.6195, 0.7788], ["O", 0.7884, 0.243, 0.9016], ["Nb", 0.763, 0.9745, 0.7407], ["Hf", 0.6719, 0.9151, 0.8118], ["N", 0.7123, 0.7902, 0.7191], ["O", 0.6298, 0.9987, 0.7164], ["N", 0.7879, 0.8926, 0.8496], ["N", 0.1093, 0.0137, 0.8466], ["N", 0.9436, 0.6801, 0.8429], ["Nb", 0.0446, 0.3227, 0.9296], ["O", 0.8486, 0.2986, 0.7162], ["O", 0.9975, 0.2261, 0.8442], ["Hf", 0.1566, 0.6768, 0.9395], ["O", 0.2749, 0.1286, 0.8986], ["O", 0.5346, 0.0113, 0.9642], ["O", 0.3369, 0.8176, 0.7128], ["O", 0.9848, 0.9964, 0.6615], ["N", 0.1701, 0.8232, 0.6658], ["Hf", 0.4977, 0.7737, 0.6971], ["O", 0.0195, 0.4995, 0.6642], ["O", 0.7166, 0.2377, 0.7836], ["O", 0.6561, 0.8072, 0.7737], ["O", 0.1482, 0.8257, 0.9636], ["Nb", 0.9047, 0.2473, 0.8028], ["Nb", 0.5195, 0.3717, 0.8588], ["Nb", 0.8277, 0.5444, 0.8095], ["Nb", 0.0521, 0.6189, 0.8743], ["O", 0.6689, 0.3772, 0.8274], ["O", 0.668, 0.832, 0.6638], ["O", 0.8798, 0.5513, 0.9016], ["O", 0.6197, 0.5716, 0.8519], ["O", 0.9701, 0.9892, 0.9628], ["Hf", 0.0336, 0.298, 0.6985], ["O", 0.6902, 0.3289, 0.662], ["N", 0.3318, 0.6641, 0.6666], ["N", 0.8233, 0.6888, 0.9597], ["N", 0.227, 0.2974, 0.7225], ["Hf", 0.5928, 0.7267, 0.8749], ["N", 0.8479, 0.1904, 0.9592], ["O", 0.4263, 0.4727, 0.7764], ["O", 0.5033, 0.9464, 0.7974], ["O", 0.0996, 0.3318, 0.7808], ["O", 0.1384, 0.4885, 0.7246], ["Nb", 0.9403, 0.8511, 0.8604], ["O", 0.6571, 0.8312, 0.9633], ["Hf", 0.3179, 0.7488, 0.8169], ["O", 0.4312, 0.6162, 0.7286], ["O", 0.1668, 0.5972, 0.844], ["Hf", 0.807, 0.0922, 0.8749], ["Hf", 0.7229, 0.5194, 0.9289], ["O", 0.8396, 0.1769, 0.6636], ["Nb", 0.0962, 0.6237, 0.7631], ["N", 0.1764, 0.7868, 0.895], ["Hf", 0.6047, 0.6095, 0.7509], ["Nb", 0.3434, 0.0021, 0.8835], ["Nb", 0.5716, 0.148, 0.8115], ["Hf", 0.3419, 0.0003, 0.6918], ["O", 0.014, 0.4971, 0.9628], ["N", 0.7059, 0.9211, 0.9069], ["N", 0.2352, 0.353, 0.9097], ["Nb", 0.8269, 0.8527, 0.9352], ["O", 0.4901, 0.4757, 0.9602], ["O", 0.4251, 0.6999, 0.8984], ["O", 0.3982, 0.1391, 0.7969], ["O", 0.5144, 0.0093, 0.6641], ["O", 0.0955, 0.0361, 0.7786], ["Hf", 0.5083, 0.8429, 0.9313], ["Nb", 0.1204, 0.0787, 0.7373], ["O", 0.0463, 0.6644, 0.7247], ["O", 0.8379, 0.6861, 0.6642], ["Nb", 0.6827, 0.1815, 0.9384], ["O", 0.0113, 0.8836, 0.7176], ["N", 0.3387, 0.1624, 0.6654], ["Nb", 0.693, 0.1978, 0.6915], ["N", 0.5309, 0.3766, 0.9028], ["N", 0.843, 0.0783, 0.782], ["O", 0.9619, 0.8874, 0.9025], ["O", 0.4875, 0.1687, 0.8558], ["Hf", 0.1563, 0.2111, 0.8696], ["O", 0.5671, 0.4486, 0.7225], ["Nb", 0.4071, 0.3087, 0.6995], ["N", 0.2929, 0.0966, 0.7257], ["O", 0.2704, 0.623, 0.7776], ["N", 0.6704, 0.3333, 0.9587], ["Hf", 0.2059, 0.9819, 0.8073]]}, "definitions": "The barrier for holes is the channel's valence edge less the insulator's, and that for electrons is the insulator's conduction edge less the channel's. By our own rule, the glass's valence edge passes over one filled level for every 20 anions, which in oxides usually puts it 0.2 to 0.7 eV under the highest, and with nitrogen can put it further. Its conduction edge passes over up to as many empty levels that are spread over fewer than ten atoms.", "run_times": ["r²SCAN and HSE06 on the channel's crystal (8 atoms): 8 s on 16 vCPUs (Intel Xeon).", "melt, quench and vibrations of the glass with PET-MAD, 6 runs (105 atoms): 1,470 to 2,579 s each on 4 vCPUs (AMD EPYC).", "r²SCAN relaxation of the glass in the DFT code, 6 runs (105 atoms): 339 to 1,140 s each on 16 vCPUs (AMD EPYC, Intel Xeon).", "levels of the glass in the DFT code, once with HSE06 and twice with dielectric-dependent PBE0, 6 runs (105 atoms): 449 to 666 s each on 16 vCPUs (AMD EPYC, Intel Xeon).", "melt and quench of the insulator on the channel with PET-MAD, 10 runs (274 atoms): 1,014 to 1,806 s each on 16 vCPUs (AMD EPYC, Intel Xeon).", "r²SCAN relaxation of the stack in the DFT code, 10 runs (370 atoms): 288 to 657 s each on 16 vCPUs (AMD EPYC, Intel Xeon)."]}